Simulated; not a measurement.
{"material": "amorphous Ta₄₃Zr₃₈Ti₁₉ oxide", "family": "optical oxide films and glasses", "design": {"base": "Ta", "second": "Zr", "second_percent": 38, "third": "Ti", "third_percent": 19, "fourth": null, "fourth_percent": 0}, "nominal_atomic_percent": {"O": 68.9, "Ta": 13.37, "Ti": 5.91, "Zr": 11.82}, "method": "One cell of this glass, which learned potentials quenched from the melt and DFT then relaxed. One cell's values scatter about the glass's. Springs kept the hot anions from pairing. So fast a quench leaves more disorder than a real glass has, and the composition may really crystallise or unmix. VASP then calculated the cells in r²SCAN+rVV10 at one k-point, without spin. A cell counts as relaxed if no force is over 0.15 eV/Å. A learned potential proposes how the ions follow a strain or a field, and directions in which it slides are pinned. That can leave one cell's modulus a fifth too high. The moduli are Voigt's averages, an upper bound. Neighbours are counted within 1.32 times the cation's usual distance to its three nearest anions, and their means are over the cations. The mean bond length averages each kind of bond's median. The formation energy is from the elements' crystals and molecules, whose runs had their own cutoff and k-meshes, with no correction. The electrons' responses are plain r²SCAN's. The spectrum is of independent electrons on a finer mesh, with the empty bands raised by HSE06's shift. Tauc's line is fitted where α is 30,000 to 200,000 per cm, and no gap is given where it ends well below the cells' lowest transitions. The index is at 633 nm, from ε∞ in a finite field, with that spectrum's dispersion.", "check_against_measurements": {"summary": "Against measurements on dense films and bulk glasses of oxides and oxynitrides, this method's mean error, and its root-mean-square error in a change, were: density 1% low and 5% (45 cases); Young's modulus 18% low and 21% (29 cases); index 1% high and 3% (34 cases); dielectric constant κ 3% low and 37% (76 cases); Tauc gap 13% low and 23% (31 cases, and 1 with no value). Over amorphous materials of all sorts, they were 1% high and 2% for 50 bond lengths, and 1% high and 13% for 53 coordination numbers. No formation energy or thermal conductivity was compared.", "properties": {"density": {"bar": "met", "least_change_taken_as_resolved": "12%"}, "Young's modulus": {"bar": "missed, with an error in a change of 21% (23% among films), against a bar of 11% and 64% for predicting no change", "least_change_taken_as_resolved": "26%"}, "refractive index": {"bar": "missed, with an error in a change of 4.1% among films, against a bar of 3.5% and 19% for predicting no change", "least_change_taken_as_resolved": "7%"}, "dielectric constant κ": {"bar": "missed, with an error in a change of 37% (45% among films), against a bar of 15% and 90% for predicting no change", "least_change_taken_as_resolved": "57%"}, "Tauc gap": {"bar": "missed, with an error in a change of 23%, against a bar of 9% and 39% for predicting no change", "least_change_taken_as_resolved": "26%"}, "mean bond length": {"bar": "missed, with an error in a change of 2.7% among films, against a bar of 2% and 22% for predicting no change", "least_change_taken_as_resolved": "4%"}, "mean coordination number": {"bar": "missed, with an error in a change of 13% (15% among films), against a bar of 10% and 69% for predicting no change", "least_change_taken_as_resolved": "17%"}}}, "known_limit": "In the comparison with measurements, five of nine films with much La or Zr had a calculated κ of 1.6 to 1.8 times the measured one, though two of LaLuO₃ had a third too little. So a rise in κ that comes from adding either may not be real.", "atoms_in_the_cell": {"O": 71, "Ta": 14, "Ti": 6, "Zr": 12}, "density_g_per_cm3": 6.666, "youngs_modulus_gpa": 131.034, "mean_coordination": 6.312, "mean_bond_length_angstrom": 2.056, "formation_energy_ev_per_atom": -3.315, "static_dielectric_constant": 27.062, "refractive_index": 2.24, "tauc_gap_ev": 4.302, "bulk_modulus_gpa": 112.088, "shear_modulus_gpa": 50.198, "electronic_dielectric_constant": 4.806, "hse06_gap_between_levels_at_gamma_ev": 4.3, "failures": [], "structure_from_the_learned_potential": {"cubic_cell_side_angstrom": 10.803, "positions_angstrom": {"O": [[0.497, 10.266, 3.229], [10.685, 4.512, 10.52], [8.686, 0.201, 2.097], [3.419, 1.235, 9.596], [2.705, 9.132, 3.482], [7.911, 1.962, 0.058], [1.055, 6.891, 4.017], [2.678, 6.932, 1.457], [10.132, 2.096, 7.099], [3.779, 0.568, 6.718], [10.268, 1.268, 9.453], [6.039, 6.253, 1.695], [6.517, 4.075, 4.009], [1.388, 4.879, 2.043], [2.711, 10.311, 0.633], [7.082, 5.572, 7.533], [5.663, 10.642, 0.774], [3.751, 1.789, 3.491], [4.544, 8.127, 10.725], [5.492, 9.9, 5.794], [7.525, 8.289, 7.709], [8.432, 9.915, 10.292], [4.659, 2.807, 5.738], [5.139, 3.312, 0.09], [8.701, 3.719, 8.65], [0.517, 8.022, 1.653], [3.743, 3.369, 8.097], [6.126, 7.696, 4.827], [2.555, 2.495, 0.917], [9.834, 5.907, 1.964], [6.424, 2.713, 8.329], [4.764, 7.723, 7.655], [8.531, 3.674, 5.901], [0.86, 7.911, 6.652], [8.853, 6.498, 5.658], [4.063, 6.97, 3.677], [2.831, 4.971, 10.491], [5.512, 10.246, 8.853], [7.955, 6.524, 3.245], [9.852, 8.405, 4.411], [2.746, 5.688, 7.236], [0.44, 10.673, 5.765], [5.142, 10.027, 3.307], [1.932, 2.733, 6.307], [7.853, 5.053, 0.296], [10.749, 4.515, 7.324], [0.996, 2.712, 3.376], [8.351, 0.655, 8.029], [3.957, 4.725, 2.368], [9.556, 1.808, 4.48], [6.622, 1.385, 3.3], [1.358, 0.464, 8.17], [7.672, 9.76, 4.036], [2.587, 4.51, 4.454], [10.339, 4.717, 4.299], [7.175, 7.427, 10.076], [9.519, 7.385, 0.039], [1.526, 2.828, 9.225], [7.34, 8.561, 1.666], [7.022, 1.617, 5.72], [8.635, 3.316, 2.515], [10.241, 9.339, 8.512], [4.921, 5.426, 5.593], [3.158, 8.773, 5.955], [10.678, 1.99, 0.928], [3.151, 9.369, 8.72], [0.212, 10.377, 0.507], [9.434, 6.612, 8.351], [5.297, 5.587, 9.614], [1.417, 7.183, 9.578], [8.964, 10.11, 6.143]], "Ta": [[6.825, 10.224, 2.265], [8.01, 6.678, 1.186], [3.573, 4.344, 6.163], [8.87, 8.272, 9.257], [6.167, 6.836, 8.521], [4.401, 8.721, 4.467], [9.238, 0.625, 0.233], [4.323, 9.93, 10.384], [10.248, 0.147, 7.496], [2.778, 3.134, 2.744], [7.756, 2.735, 4.06], [3.502, 3.29, 9.993], [7.901, 2.288, 7.306], [9.864, 6.481, 3.897]], "Ti": [[2.464, 6.048, 3.127], [8.958, 5.347, 7.195], [1.372, 9.504, 1.822], [2.666, 1.658, 7.651], [4.526, 9.727, 7.475], [10.621, 3.548, 8.931]], "Zr": [[4.344, 6.134, 0.603], [5.125, 1.114, 4.951], [0.808, 6.371, 0.41], [1.413, 0.999, 10.415], [7.909, 8.46, 5.642], [1.221, 8.921, 4.993], [9.56, 10.629, 4.138], [2.333, 7.522, 7.85], [5.89, 5.917, 3.791], [0.1, 3.129, 5.473], [10.489, 3.679, 1.907], [6.992, 3.518, 10.11]]}}, "structure_relaxed_by_dft": {"cubic_cell_side_angstrom": 10.796, "positions_angstrom": {"O": [[0.514, 10.258, 3.224], [10.675, 4.509, 10.514], [8.691, 0.208, 2.092], [3.416, 1.236, 9.563], [2.716, 9.114, 3.474], [7.891, 1.989, 0.059], [1.063, 6.893, 4.026], [2.68, 6.926, 1.467], [10.098, 2.094, 7.083], [3.788, 0.545, 6.695], [10.25, 1.289, 9.429], [6.03, 6.269, 1.7], [6.467, 4.035, 3.973], [1.388, 4.877, 2.046], [2.715, 10.314, 0.61], [7.075, 5.564, 7.519], [5.657, 10.623, 0.775], [3.76, 1.785, 3.47], [4.546, 8.111, 10.694], [5.529, 9.855, 5.802], [7.516, 8.29, 7.736], [8.423, 9.917, 10.297], [4.623, 2.781, 5.724], [5.113, 3.288, 0.104], [8.68, 3.727, 8.639], [0.525, 8.024, 1.656], [3.738, 3.37, 8.077], [6.122, 7.677, 4.805], [2.535, 2.502, 0.898], [9.842, 5.921, 1.983], [6.396, 2.715, 8.326], [4.755, 7.702, 7.671], [8.501, 3.665, 5.875], [0.855, 7.916, 6.644], [8.838, 6.524, 5.672], [4.058, 6.947, 3.68], [2.826, 4.984, 10.471], [5.519, 10.258, 8.842], [7.949, 6.486, 3.257], [9.851, 8.409, 4.396], [2.723, 5.683, 7.226], [0.436, 10.659, 5.757], [5.148, 10.029, 3.316], [1.921, 2.731, 6.314], [7.863, 5.034, 0.333], [10.725, 4.499, 7.326], [0.995, 2.715, 3.355], [8.325, 0.652, 8.033], [3.952, 4.72, 2.352], [9.553, 1.787, 4.482], [6.642, 1.37, 3.294], [1.352, 0.47, 8.158], [7.664, 9.751, 4.038], [2.595, 4.497, 4.44], [10.369, 4.738, 4.353], [7.184, 7.417, 10.091], [9.526, 7.374, 0.05], [1.526, 2.834, 9.213], [7.352, 8.558, 1.681], [7.001, 1.607, 5.722], [8.667, 3.349, 2.562], [10.239, 9.342, 8.514], [4.927, 5.41, 5.605], [3.169, 8.759, 5.952], [10.669, 1.988, 0.907], [3.155, 9.376, 8.708], [0.21, 10.376, 0.494], [9.432, 6.61, 8.356], [5.362, 5.537, 9.636], [1.419, 7.209, 9.573], [8.94, 10.118, 6.138]], "Ta": [[6.823, 10.234, 2.271], [8.01, 6.677, 1.209], [3.567, 4.332, 6.169], [8.865, 8.28, 9.276], [6.181, 6.828, 8.522], [4.402, 8.7, 4.459], [9.216, 0.656, 0.23], [4.324, 9.924, 10.365], [10.224, 0.147, 7.481], [2.782, 3.132, 2.728], [7.757, 2.743, 4.081], [3.483, 3.291, 9.979], [7.882, 2.29, 7.308], [9.861, 6.481, 3.918]], "Ti": [[2.459, 6.04, 3.137], [8.964, 5.362, 7.2], [1.369, 9.51, 1.801], [2.676, 1.64, 7.638], [4.548, 9.718, 7.461], [10.602, 3.525, 8.93]], "Zr": [[4.344, 6.129, 0.603], [5.128, 1.097, 4.941], [0.818, 6.378, 0.403], [1.404, 1.002, 10.399], [7.867, 8.475, 5.65], [1.227, 8.913, 4.975], [9.557, 10.611, 4.122], [2.334, 7.53, 7.843], [5.886, 5.889, 3.782], [0.107, 3.107, 5.446], [10.481, 3.693, 1.87], [6.951, 3.556, 10.102]]}}, "run_times": ["melt and quench on the learned potential PET-MAD-S 1.6 (with VASP's single points, to correct its pressure), 6 runs (96 to 103 atoms): 5,026 to 6,071 s each on 4 vCPUs (AMD EPYC, Intel Xeon).", "r²SCAN+rVV10 relaxation in VASP, 6 runs (96 to 103 atoms): 363 to 1,959 s each on 16 vCPUs (AMD EPYC, Intel Xeon).", "r²SCAN response to a field in VASP, 4 runs (96 to 103 atoms): 1,404 to 3,561 s each on 16 vCPUs (AMD EPYC, Intel Xeon).", "r²SCAN+rVV10 force constants in VASP, 4 runs (96 to 103 atoms): 602 to 1,223 s each on 16 vCPUs (AMD EPYC, Intel Xeon).", "r²SCAN+rVV10 elastic constants in VASP, 6 runs (96 to 103 atoms): 1,070 to 2,890 s each on 16 vCPUs (AMD EPYC, Intel Xeon).", "HSE06 levels in VASP, 4 runs (96 to 103 atoms): 188 to 369 s each on 16 vCPUs (AMD EPYC, Intel Xeon).", "r²SCAN optical spectrum in VASP, 4 runs (96 to 103 atoms): 704 to 1,036 s each on 16 vCPUs (AMD EPYC, Intel Xeon)."]}